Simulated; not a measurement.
{"formula": "CdSiAsP", "space_group": "I2_12_12_1", "property": "shifts of the vibrations at Γ with pressure", "method": {"name": "harmonic modes at Γ, from force constants by perturbation theory in r²SCAN, in cells with 2% less and more volume, with the shape and atoms relaxed", "program": "The DFT code, with our own scripts for the modes and their slopes", "known_error": "In our tests on 14 insulators without moments, half of 62 measured slopes, all under 10 cm⁻¹ per GPa, were met within 0.4, and nine in ten within 1.1."}, "notes": ["A Grüneisen parameter is −d ln ν/d ln V, and a slope is that times the frequency over the bulk modulus, both at zero pressure and 0 K.", "In our tests, two codes' Grüneisen parameters differed by up to 0.15 for lines above 170 cm⁻¹, and mostly by up to 0.4 for those from 90 to 150, and none under 90 was compared. For a line near 90 cm⁻¹ that pressure softens fast, they were −5.9 and −4.4.", "Polar modes are taken at their transverse frequencies.", "The remaining notes are on the crystal's structure and ground state.", "The gap in r²SCAN is typically 20 to 30% too narrow, by our tests."], "structure": {"cell": {"a": 5.766, "b": 5.846, "c": 10.705}, "sites": [["Cd", "4c", 0, 0.25, 0.1173], ["Si", "4c", 0, 0.25, 0.6208], ["As", "4a", 0.2884, 0, 0.25], ["P", "4b", 0.25, 0.5485, 0]], "relaxed_in": "r²SCAN", "starting_structure": "a calculated one, made by putting other elements into a structure from the Materials Project or the Crystallography Open Database and relaxing it with the learned potential PET-OMat"}, "values": {"highest_mode_slope_cm-1_per_GPa": 9.3, "highest_mode_gruneisen_parameter": 1.52, "least_gruneisen_parameter_of_modes_from_50_cm-1": -1.6, "modes": [{"frequency_cm-1": 59, "symmetry": "B2", "allowed_in": "Raman and infrared", "gruneisen_parameter": -1.6, "slope_cm-1_per_GPa": -1.2, "kinetic_energy_and_motion": "Cd 72%, As 18%"}, {"frequency_cm-1": 61, "symmetry": "B3", "allowed_in": "Raman and infrared", "gruneisen_parameter": -1.1, "slope_cm-1_per_GPa": -0.9, "kinetic_energy_and_motion": "Cd 77%"}, {"frequency_cm-1": 82, "symmetry": "A", "allowed_in": "Raman", "gruneisen_parameter": 0.4, "slope_cm-1_per_GPa": 0.5, "kinetic_energy_and_motion": "Cd 87%"}, {"frequency_cm-1": 94, "symmetry": "B1", "allowed_in": "Raman and infrared", "gruneisen_parameter": 0.3, "slope_cm-1_per_GPa": 0.4, "kinetic_energy_and_motion": "Cd 41%, As 29%, Si 22%"}, {"frequency_cm-1": 121, "symmetry": "B2", "allowed_in": "Raman and infrared", "gruneisen_parameter": 0.6, "slope_cm-1_per_GPa": 1.0, "kinetic_energy_and_motion": "As 51%, Cd 33%, Si 16%"}, {"frequency_cm-1": 144, "symmetry": "B3", "allowed_in": "Raman and infrared", "gruneisen_parameter": 1.0, "slope_cm-1_per_GPa": 1.9, "kinetic_energy_and_motion": "Cd 47%, Si 23%, P 22%"}, {"frequency_cm-1": 200, "symmetry": "B1", "allowed_in": "Raman and infrared", "gruneisen_parameter": 1.04, "slope_cm-1_per_GPa": 2.8, "kinetic_energy_and_motion": "As 88%"}, {"frequency_cm-1": 201, "symmetry": "B2", "allowed_in": "Raman and infrared", "gruneisen_parameter": 1.45, "slope_cm-1_per_GPa": 3.9, "kinetic_energy_and_motion": "As 69%, Cd 31%"}, {"frequency_cm-1": 201, "symmetry": "B3", "allowed_in": "Raman and infrared", "gruneisen_parameter": 0.5, "slope_cm-1_per_GPa": 1.3, "kinetic_energy_and_motion": "As 36%, Si 26%, P 20%"}, {"frequency_cm-1": 208, "symmetry": "A", "allowed_in": "Raman", "gruneisen_parameter": 1.08, "slope_cm-1_per_GPa": 3.0, "kinetic_energy_and_motion": "As 88%"}, {"frequency_cm-1": 227, "symmetry": "B2", "allowed_in": "Raman and infrared", "gruneisen_parameter": 1.16, "slope_cm-1_per_GPa": 3.5, "kinetic_energy_and_motion": "P 45%, Si 28%, Cd 18%"}, {"frequency_cm-1": 266, "symmetry": "B3", "allowed_in": "Raman and infrared", "gruneisen_parameter": 1.36, "slope_cm-1_per_GPa": 4.8, "kinetic_energy_and_motion": "P 86%"}, {"frequency_cm-1": 275, "symmetry": "B1", "allowed_in": "Raman and infrared", "gruneisen_parameter": 1.21, "slope_cm-1_per_GPa": 4.4, "kinetic_energy_and_motion": "P 67%, As 29%"}, {"frequency_cm-1": 293, "symmetry": "B1", "allowed_in": "Raman and infrared", "gruneisen_parameter": 1.08, "slope_cm-1_per_GPa": 4.2, "kinetic_energy_and_motion": "P 58%, As 21%, Si 19%"}, {"frequency_cm-1": 312, "symmetry": "A", "allowed_in": "Raman", "gruneisen_parameter": 0.88, "slope_cm-1_per_GPa": 3.7, "kinetic_energy_and_motion": "P 75%, Si 21%"}, {"frequency_cm-1": 387, "symmetry": "B2", "allowed_in": "Raman and infrared", "gruneisen_parameter": 1.54, "slope_cm-1_per_GPa": 7.9, "kinetic_energy_and_motion": "Si 77%, As 23%; stretches Si–As"}, {"frequency_cm-1": 387, "symmetry": "B3", "allowed_in": "Raman and infrared", "gruneisen_parameter": 1.22, "slope_cm-1_per_GPa": 6.3, "kinetic_energy_and_motion": "Si 86%; stretches Si–As"}, {"frequency_cm-1": 411, "symmetry": "A", "allowed_in": "Raman", "gruneisen_parameter": 1.36, "slope_cm-1_per_GPa": 7.5, "kinetic_energy_and_motion": "Si 75%, P 22%; stretches Si–P and Si–As"}, {"frequency_cm-1": 438, "symmetry": "B1", "allowed_in": "Raman and infrared", "gruneisen_parameter": 1.5, "slope_cm-1_per_GPa": 8.8, "kinetic_energy_and_motion": "P 53%, Si 44%; stretches Si–P"}, {"frequency_cm-1": 439, "symmetry": "B2", "allowed_in": "Raman and infrared", "gruneisen_parameter": 1.24, "slope_cm-1_per_GPa": 7.2, "kinetic_energy_and_motion": "Si 65%, P 34%; stretches Si–P"}, {"frequency_cm-1": 461, "symmetry": "B3", "allowed_in": "Raman and infrared", "gruneisen_parameter": 1.52, "slope_cm-1_per_GPa": 9.3, "kinetic_energy_and_motion": "Si 51%, P 49%; stretches Si–P"}], "bulk_modulus_GPa": 75, "percent_change_of_axes_for_1_percent_of_volume": {"a": 0.32, "b": 0.3, "c": 0.38}}, "ground_state": {"method": "r²SCAN", "program": "dft", "energy_above_hull_meV_per_atom": 6, "magnetic_order": "none"}, "notes_on_the_results": {"notes": ["A separate calculation of its harmonic spectrum, by frozen waves, found no imaginary mode at its own wavevectors."]}, "run_times": {"this_property": ["r²SCAN relaxation in a fixed cell, 6 runs (8 atoms, 240 k-points): from 14 s (3 steps) to 29 s (5 steps) on 16 vCPUs (Intel Xeon), summing to 1.9 min.", "r²SCAN DFPT Γ-point phonons with their ground state, 4 runs (8 atoms): from 65 s (128 k-points) to 3.5 min (576 k-points) on 16 vCPUs (Intel Xeon), summing to 9.0 min.", "Together these used 2.9 vCPU-hours."]}}